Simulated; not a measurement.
{"formula": "K3Ni(CO3)(PO4)", "space_group": "Pmmn", "property": "orbital make-up of the electronic states", "method": {"name": "r²SCAN+U (U = 2.4 eV on Ni), with Löwdin's projections of the states", "program": "our DFT code", "known_error": "In our tests on eleven compounds of Cr to Ni, VASP's U, which acts on other orbitals than our DFT code's, gave the d states 1 to 9 points more of the valence edge, in one made the lowest empty state another band's, and moved the d states' centre up by up to 0.4 eV and the anion's p down by up to 0.6 in the five where those were compared, while another choice of orbitals often changes a share by 10 to 60% of itself."}, "notes": ["Our DFT code projects the states on free atoms' orbitals, made orthogonal by Löwdin's method, and our own script averages over energy, so counts and shares are approximate.", "A shell's centre is the mean energy of the middle 80% of its filled states, over all its element's atoms, and its marks are the means around their 10% and 90% points. Its count includes its share of the bonds, so a formally empty shell has one too.", "What a shell has below the lowest energy that is counted, as in the 2s bands of N, O and F, is left out, so its count can be short.", "Energies are from the valence-band top, and states are counted down to −12 eV, or −17 for K 3p. A shell may have gaps between its marks, so its centre is a mean and needn't be a level. Weight in a distant band can pull a mark far out, and the centre too.", "The U lowers the filled states of the shell that it acts on and raises the empty ones, so these figures depend on its size.", "The shares of the highest filled and the lowest empty state are means over any states that are degenerate with them. Those within 0.3 eV can differ, since a flatter band nearby can outweigh that state.", "The rest of the states lies in shells that aren't named, such as most elements' outer s, or in no orbital, as between the atoms. Most metals' empty p shells aren't projected on, so their neighbours' counts and shares take in part of that weight.", "The remaining notes are on the crystal's structure and ground state.", "In our tests on oxides of divalent Mn or Ni, the gap in r²SCAN with a U was mostly too narrow, by up to 1.8 eV.", "r²SCAN+U can choose the wrong magnetic order, or give one to a crystal that really has none."], "values": {"filled_shells": {"K 3p": {"electrons_per_atom": 6.0, "centre_eV": -11.79, "lower_mark_eV": -12.1, "upper_mark_eV": -11.6}, "Ni 3d": {"electrons_per_atom": 8.2, "centre_eV": -2.36, "lower_mark_eV": -4.8, "upper_mark_eV": -0.6}, "C 2p": {"electrons_per_atom": 1.4, "centre_eV": -5.95, "lower_mark_eV": -6.3, "upper_mark_eV": -5.0}, "P 3p": {"electrons_per_atom": 1.1, "centre_eV": -4.82, "lower_mark_eV": -6.0, "upper_mark_eV": -2.3}, "O 2p": {"electrons_per_atom": 5.0, "centre_eV": -2.79, "lower_mark_eV": -6.6, "upper_mark_eV": -0.4}}, "shares_within_0.3_eV_of_the_valence_band_top_percent": {"O 2p": 83, "Ni 3d": 16, "the rest": 2}, "shares_within_0.3_eV_of_the_conduction_band_bottom_percent": {"Ni 3d": 86, "O 2p": 9, "P 3p": 1, "the rest": 4}, "shares_of_the_highest_filled_state_percent": {"O 2p": 77, "Ni 3d": 22, "the rest": 1}, "shares_of_the_lowest_empty_state_percent": {"Ni 3d": 87, "O 2p": 8, "P 3p": 1, "the rest": 5}}, "structure": {"origin_choice": 2, "cell": {"a": 5.568, "b": 6.727, "c": 9.433}, "sites": [["K", "2a", 0.25, 0.25, 0.0685], ["K", "4e", 0.25, 0.5107, 0.7011], ["Ni", "2b", 0.25, 0.75, 0.3451], ["C", "2b", 0.25, 0.75, 0.0815], ["P", "2a", 0.25, 0.25, 0.4184], ["O", "2b", 0.25, 0.75, 0.9464], ["O", "4e", 0.25, 0.0645, 0.3217], ["O", "4f", 0.0229, 0.25, 0.5114], ["O", "4f", 0.552, 0.25, 0.8457]], "relaxed_in": "r²SCAN+U (U = 2.4 eV on Ni)", "starting_structure": "a calculated one from the Alexandria database"}, "ground_state": {"method": "r²SCAN+U", "program": "our DFT code", "energy_above_hull_meV_per_atom": 0, "magnetic_order": "antiferromagnetic"}, "notes_on_the_results": {"notes": ["The highest energy at which K 3p holds most of the states is −11.60 eV, and the next band begins 3.25 eV above that."]}, "run_times": {"this_property": ["Our DFT code, r²SCAN+U single point with density of states (52 atoms, 3×3×3 k-mesh, 294-point k-mesh for the density of states, spin-polarised): 2.5 min on 16 vCPUs (AMD EPYC)."]}}